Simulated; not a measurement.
{"formula": "Sc2TeS", "space_group": "R3m", "property": "surface energy and work function", "of": {"face": "(0 1 -1 5)", "terminations": ["Sc2S, with Te at 0.40 Å beneath it as cut", "Te, with Sc2S at 0.40 Å beneath it as cut"]}, "method": {"name": "r²SCAN on a slab", "program": "dft", "known_error": "In our r²SCAN tests, work functions were 0.2 eV too low on average and up to 0.7 (37 faces of 16 crystals), and five elements' mean surface energies within 21% of measurement; compounds' are untested."}, "notes": ["The surface stress is rough: in our test on one face of a metal, it went from 0.8 to 1.9 N/m with the mesh and the thickness.", "The cut breaks 9.1 Sc–Te (2.95 to 2.98 Å), 6.0 Sc–S (2.56 to 2.62 Å) and 6.0 Sc–Sc (3.52 Å) bonds per nm², for the two new faces together.", "The slab's two sides differ, so its energy and stress are their means, and any pair of numbers is in the order of the terminations.", "The slab is bare and stoichiometric. A learned potential (PET-OMat) chose its cut and starting positions, from which r²SCAN relaxed it, with its middle held. A reconstruction may have been missed, and no other thickness was tried.", "The values leave out spin–orbit coupling."], "caution": "The crystal's structure or ground state is in some doubt; see the notes after the results.", "values": {"mean_surface_energy_J_per_m2": 0.7, "work_function_eV": [2.81, 3.4], "mean_tensile_surface_stress_averaged_over_directions_N_per_m": 1.7, "outer_atoms_move_out_from_slab_middle_A": [{"Sc": -0.19, "S": 0.17}, {"Te": 0.14}]}, "structure": {"cell": {"a": 3.809, "c": 20.165}, "sites": [["Sc", "3a", 0, 0, 0], ["Sc", "3a", 0, 0, 0.197], ["Te", "3a", 0, 0, 0.4306], ["S", "3a", 0, 0, 0.6013]], "relaxed_in": "r²SCAN", "starting_structure": "a calculated one from the Alexandria database", "slab": {"atoms": 24, "thickness_A": 15.3, "surface_cell": {"a": 3.81, "b": 8.89, "gamma": 77.6}}}, "ground_state": {"method": "r²SCAN", "program": "dft", "energy_above_hull_meV_per_atom": 41, "magnetic_order": "none"}, "notes_on_the_results": {"notes": ["The remaining notes are on the crystal's structure and ground state.", "The crystal lies 41 meV per atom above another structure of this formula, one built by analogy with a form of Sc₂CTe, in space group P6_3/mmc.", "The ground state's bands, in r²SCAN, touch or overlap only slightly, and that functional can close a real gap."]}, "run_times": {"this_property": ["The learned potential PET-OMat, first guess at the structure, which DFT may not use (4 atoms): 6 s on 4 vCPUs (Intel Xeon).", "The learned potential PET-OMat, screening and relaxations of candidate slabs, 3 runs (at most 112 atoms): from 18 s (1 face) to 1.7 min (12 faces) on 16 vCPUs (Intel Xeon), summing to 2.4 min.", "r²SCAN relaxation in a fixed cell, 3 runs (cell with vacuum): from 34 s (16 atoms, 60 k-points, 6 steps) to 54 s (24 atoms, 50 k-points, 5 steps) on 16 vCPUs (AMD EPYC), summing to 2.2 min.", "r²SCAN single point, 4 runs: from 24 s (16 atoms, 135 k-points, cell with vacuum) to 58 s (24 atoms, 105 k-points, cell with vacuum) on 16 vCPUs (AMD EPYC), summing to 2.9 min.", "r²SCAN single point, 2 runs (4 atoms): 59 s (2,520 k-points) and 71 s (2,730 k-points) on 4 vCPUs (AMD EPYC).", "Together these used 2.1 vCPU-hours.", "These runs were for 3 cuts of its faces together."]}}